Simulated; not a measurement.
{"formula": "Ni2Pd4P3", "space_group": "Amm2", "property": "relaxed structure and formation energy", "method": {"name": "r²SCAN", "program": "dft", "known_error": "On compounds other than oxides and halides in our tests, it missed measured formation enthalpies by 0.06 eV per atom and volumes by 1.6% on average. Its competing phases and elements may have used any of our builds. Put on one zero, their energies agreed within 0.13 meV per atom in nine of ten, but about one magnetic run in fifty ended in another state."}, "notes": ["A learned potential took the relaxation's first steps, and DFT finished it. No distortion of lower symmetry was looked for, except any that an order of spins or orbitals brings, so the crystal may be unstable against one.", "The hull is built from a list of measured and predicted phases of these elements, in the same method. Most of those were relaxed by a learned potential and then loosely by DFT, which in a few left the potential's cell as it was.", "In our tests the cohesive energies of 22 transition metals missed by 0.4 eV per atom on average, and a compound carries its elements' errors in proportion.", "The states at the Fermi level are averaged over about 0.1 eV.", "A label such as Pd1 counts that element's sites, in the structure's order.", "Our list of phases has no other structure of this formula, so none was compared."], "values": {"formation_energy_eV_per_atom": -0.457, "energy_above_hull_meV_per_atom": 55, "cohesive_energy_eV_per_atom": 4.44, "band_gap_eV": 0.0, "states_at_fermi_level_per_eV_per_atom": 0.54, "unenhanced_sommerfeld_coefficient_mJ_per_K2_per_mol_of_atoms": 1.27, "density_g_per_cm3": 8.87, "volume_Å3_per_atom": 13.23, "magnetic_order": "none", "dimensions_of_bonding": 3, "is_polar": true, "nearest_neighbours_Å": {"Ni–P": 2.24, "Pd–P": 2.37}, "neighbours": {"Ni": "4 P (1 at 2.24, 1 at 2.30 and 2 at 2.36 Å), 1 Ni at 2.64 Å and 7 Pd at 2.77 to 2.84 Å [NiP₄ tetrahedron, angles 102 to 113°]", "Pd1": "4 P (2 at 2.37 and 2 at 2.58 Å), 6 Pd (4 at 2.84 and 2 at 2.86 Å) and 2 Ni at 2.84 Å [PdP₄ tetrahedron, angles 90 to 119°]", "Pd2": "5 P (1 at 2.38 and 4 at 2.58 Å), 4 Ni at 2.82 Å and 4 Pd (2 at 2.86 and 2 at 3.02 Å)", "Pd3": "5 P (2 at 2.44, 1 at 2.45 and 2 at 2.87 Å), 4 Ni (2 at 2.77 and 2 at 2.79 Å) and 3 Pd (2 at 2.84 and 1 at 3.02 Å)", "P1": "4 Ni at 2.36 Å and 5 Pd (1 at 2.38, 2 at 2.45 and 2 at 2.58 Å)", "P2": "2 Ni at 2.24 and 2.30 Å and 7 Pd at 2.37 to 2.87 Å"}, "lowest_mixture_of_other_formulas": [{"formula": "Pd3P", "space_group": "Pnma", "share_of_atoms": 0.533, "formation_energy_eV_per_atom": -0.509, "structure_is_from": "the Materials Project"}, {"formula": "Ni2P", "space_group": "Fm-3m", "share_of_atoms": 0.333, "formation_energy_eV_per_atom": -0.524, "structure_is_from": "Alexandria"}, {"formula": "PdP2", "space_group": "C2/c", "share_of_atoms": 0.133, "formation_energy_eV_per_atom": -0.497, "structure_is_from": "the Materials Project"}], "energy_above_that_mixture_meV_per_atom": 55}, "structure": {"cell": {"a": 3.661, "b": 10.16, "c": 6.4}, "sites": [["Ni", "4d", 0, 0.1297, 0], ["Pd", "2a", 0, 0, 0.3936], ["Pd", "2b", 0.5, 0, 0.7368], ["Pd", "4e", 0.5, 0.2062, 0.3057], ["P", "2b", 0.5, 0, 0.1085], ["P", "4d", 0, 0.1702, 0.6471]], "relaxed_in": "r²SCAN", "before_relaxation": {"source": "a calculated one, made by putting other elements into a structure from the Materials Project or the Crystallography Open Database and relaxing it with the learned potential PET-OMat", "space_group": "Amm2", "cell": {"a": 3.677, "b": 10.375, "c": 6.329}, "sites": [["Ni", "4d", 0, 0.1291, 0], ["Pd", "2a", 0, 0, 0.3936], ["Pd", "2b", 0.5, 0, 0.7382], ["Pd", "4e", 0.5, 0.2043, 0.3087], ["P", "2b", 0.5, 0, 0.116], ["P", "4d", 0, 0.1713, 0.6453]]}}, "notes_on_the_results": {"notes": ["Through its 4 P, Ni shares edges with 1 Ni and 7 Pd, and corners with 6 Ni (Ni–P–Ni 102 to 146°) and 10 Pd. Through its 4 P, Pd1 shares edges with 2 Ni and 6 Pd, and corners with 8 Ni and 8 Pd (Pd–P–Pd 90 to 135°). Through their 5 P, Pd2 and Pd3 each share edges with 4 Ni and 8 Pd, and corners with 4 Ni and 12 Pd (Pd–P–Pd 118 to 142°).", "The formation energy is relative to ferromagnetic fcc Ni, fcc Pd (ferromagnetic in r²SCAN, unlike the real metal; the moments lower that metal by about 10 meV per Pd atom) and black P (measured enthalpies usually start from red P or else from white P, which lies higher).", "The Ni₂P in the mixture lies 33 meV per atom below a measured form, which is in space group P-62m (COD 1537576).", "No lower state came from starting with parallel or opposed spins."]}, "run_times": {"relaxation_and_ground_state": ["The learned potential PET-OMat, first guess at the structure, which DFT may not use (9 atoms): 7 s on 4 vCPUs (Intel Xeon).", "r²SCAN single point, 6 runs (9 atoms): from 11 s (288 k-points, light settings) to 32 s (288 k-points, spin-polarised, light settings) on 4 vCPUs, summing to 2.3 min.", "r²SCAN single point, 5 runs (spin-polarised, light settings): from 11 s (9 atoms, 288 k-points) to 20 s (18 atoms, 144 k-points) on 16 vCPUs (AMD EPYC), summing to 77 s.", "r²SCAN relaxation (9 atoms, 324 k-points, 6 steps): 16 s on 16 vCPUs (AMD EPYC).", "r²SCAN single point with band energies (9 atoms, 384 k-points, bands at 296 k-points): 16 s on 16 vCPUs (AMD EPYC).", "Together these used 39 vCPU-minutes."]}}